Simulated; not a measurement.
{"formula": "Hf4W2C3P3", "space_group": "C2/c", "property": "orbital make-up of the electronic states", "method": {"name": "r²SCAN, with Löwdin's projections of the states", "program": "our DFT code", "known_error": "In our tests on 61 crystals, our DFT code and VASP agreed within 0.05 eV on a centre and 1 point on a share nine times in ten, but another choice of orbitals often changes a share by 10 to 60% of itself, and typically moves a centre by 0.1 eV, or by 0.3 for an early metal's d and 0.7 for a metal's p."}, "notes": ["Our DFT code projects the states on free atoms' orbitals, made orthogonal by Löwdin's method, and our own script averages over energy, so counts and shares are approximate.", "A shell's centre is the mean energy of the middle 80% of its filled states, over all its element's atoms, and its marks are the means around their 10% and 90% points. Its count includes its share of the bonds, so a formally empty shell has one too.", "Energies are from the Fermi level, and states are counted down to −17 eV. A shell may have gaps between its marks, so its centre is a mean and needn't be a level. Weight in a distant band can pull a mark far out, and the centre too.", "Densities of states are of both spins, and are converged to about 5%, except beside narrow peaks and in dips. Those at the Fermi level are averaged over about 0.1 eV, so beside a steep edge they take in its tail.", "The rest of the states lies in shells that aren't named, such as most elements' outer s, or in no orbital, as between the atoms. Most metals' empty p shells aren't projected on, so their neighbours' counts and shares take in part of that weight.", "These states are calculated without spin–orbit coupling, which would split Hf 5d and W 5d."], "values": {"filled_shells": {"Hf 5d": {"electrons_per_atom": 3.0, "centre_eV": null, "lower_mark_eV": null, "upper_mark_eV": -1.1}, "W 5d": {"electrons_per_atom": 4.8, "centre_eV": -3.92, "lower_mark_eV": null, "upper_mark_eV": -1.0}, "C 2p": {"electrons_per_atom": 3.3, "centre_eV": -4.63, "lower_mark_eV": -6.6, "upper_mark_eV": -2.7}, "P 3p": {"electrons_per_atom": 3.7, "centre_eV": -4.07, "lower_mark_eV": -6.6, "upper_mark_eV": -1.6}}, "states_at_the_fermi_level_per_eV_per_atom": 0.25, "mean_states_per_eV_per_atom_in_ranges_from_the_fermi_level": {"−1.5 to 0 eV": 0.29, "−0.3 to 0 eV": 0.21, "0 to 0.3 eV": 0.28, "0 to 1.5 eV": 0.37}, "shares_at_the_fermi_level_percent": {"Hf 5d": 44, "W 5d": 36, "P 3p": 8, "C 2p": 6, "the rest": 6}, "states_at_the_fermi_level_per_eV_per_atom_of_its_element": {"Hf 5d": 0.33, "W 5d": 0.55, "C 2p": 0.059, "P 3p": 0.077}}, "structure": {"cell": {"a": 9.977, "b": 5.779, "c": 12.189, "beta": 105.69}, "sites": [["Hf", "8f", 0.1189, 0.0805, 0.1063], ["Hf", "8f", 0.2135, 0.0846, 0.3937], ["W", "8f", 0.0578, 0.4138, 0.9116], ["C", "4c", 0.25, 0.25, 0], ["C", "8f", 0.0834, 0.2492, 0.5], ["P", "4e", 0, 0.8876, 0.25], ["P", "8f", 0.1535, 0.4298, 0.2507]], "relaxed_in": "r²SCAN", "starting_structure": "a calculated one from the Open Quantum Materials Database"}, "ground_state": {"method": "r²SCAN", "program": "our DFT code", "energy_above_hull_meV_per_atom": 57, "magnetic_order": "none"}, "notes_on_the_results": {"notes": ["Part of Hf 5d lies far down, among the s bands, which pull its lower mark down to −10.6 eV, and can pull its centre too, which comes out at −4.27 eV, so neither is given as a value.", "Part of W 5d lies far down, among the s bands, which pull its lower mark down to −8.7 eV, so that isn't given as a value.", "Within 1.5 eV of the Fermi level the density of states, per eV and atom and averaged over about 0.1 eV, is highest (0.50) at −1.25 eV. It stays above half of that from −2.33 to −0.78 eV, which reaches beyond those 1.5 eV. Within 1.5 eV of the Fermi level it is lowest (0.14) at −0.40 eV."]}, "run_times": {"this_property": ["Our DFT code, r²SCAN single point with density of states (24 atoms, 147 k-points, 1,014-point k-mesh for the density of states): 3.3 min on 16 vCPUs (Intel Xeon)."]}}